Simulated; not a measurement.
{"formula": "ThP2N4", "space_group": "C2", "property": "orbital make-up of the electronic states", "method": {"name": "r²SCAN, with Löwdin's projections of the states", "program": "our DFT code", "known_error": "In our tests on 61 crystals, our DFT code and VASP agreed within 0.05 eV on a centre and 1 point on a share nine times in ten, but another choice of orbitals often changes a share by 10 to 60% of itself, and typically moves a centre by 0.1 eV, or by 0.3 for an early metal's d and 0.7 for a metal's p."}, "notes": ["Our DFT code projects the states on free atoms' orbitals, made orthogonal by Löwdin's method, and our own script averages over energy, so counts and shares are approximate.", "A shell's centre is the mean energy of the middle 80% of its filled states, over all its element's atoms, and its marks are the means around their 10% and 90% points. Its count includes its share of the bonds, so a formally empty shell has one too.", "What a shell has below the lowest energy that is counted, as in the 2s bands of N, O and F, is left out, so its count can be short.", "Energies are from the valence-band top, and states are counted down to −12 eV. A shell may have gaps between its marks, so its centre is a mean and needn't be a level. Weight in a distant band can pull a mark far out, and the centre too.", "The shares of the highest filled and the lowest empty state are means over any states that are degenerate with them. Those within 0.3 eV can differ, since a flatter band nearby can outweigh that state.", "In reality the 5f states of Th are much changed by spin–orbit coupling and by correlation, which are left out, so their figures are only a rough guide.", "The rest of the states lies in shells that aren't named, such as most elements' outer s, or in no orbital, as between the atoms. Most metals' empty p shells aren't projected on, so their neighbours' counts and shares take in part of that weight.", "The d shell of Th is wide enough to take in part of the neighbours' states, so its weight in the filled states can be too high.", "The f shell of Th is empty in the free atom, so its count is mixed in from other states, and its weight in the filled states depends much on the projection.", "r²SCAN puts the empty f levels of Th too low, so their share of the lowest empty states can be too high.", "These states are calculated without spin–orbit coupling, which would split Th 5f and Th 6d.", "The remaining notes are on the crystal's structure and ground state.", "The gap in r²SCAN is typically 20 to 30% too narrow, by our tests."], "values": {"filled_shells": {"Th 6d": {"electrons_per_atom": 1.7, "centre_eV": -3.86, "lower_mark_eV": -7.3, "upper_mark_eV": -1.2}, "Th 5f": {"electrons_per_atom": 0.6, "centre_eV": -2.5, "lower_mark_eV": -6.0, "upper_mark_eV": -0.6}, "P 3p": {"electrons_per_atom": 1.7, "centre_eV": -5.95, "lower_mark_eV": -9.6, "upper_mark_eV": -1.5}, "N 2p": {"electrons_per_atom": 4.2, "centre_eV": -3.92, "lower_mark_eV": -8.4, "upper_mark_eV": -1.0}}, "shares_within_0.3_eV_of_the_valence_band_top_percent": {"N 2p": 71, "P 3p": 9, "Th 5f": 7, "Th 6d": 4, "the rest": 9}, "shares_within_0.3_eV_of_the_conduction_band_bottom_percent": {"Th 6d": 41, "Th 5f": 24, "P 3p": 13, "N 2p": 9, "the rest": 12}, "shares_of_the_highest_filled_state_percent": {"N 2p": 64, "P 3p": 11, "Th 5f": 11, "Th 6d": 3, "the rest": 10}, "shares_of_the_lowest_empty_state_percent": {"Th 6d": 53, "Th 5f": 19, "P 3p": 12, "N 2p": 6, "the rest": 9}}, "structure": {"cell": {"a": 8.86, "b": 6.096, "c": 7.423, "beta": 121.46}, "sites": [["Th", "2a", 0, 0, 0], ["Th", "2b", 0, 0.2582, 0.5], ["P", "4c", 0.0937, 0.6694, 0.3947], ["P", "4c", 0.2437, 0.392, 0.1978], ["N", "4c", 0.0338, 0.9025, 0.7007], ["N", "4c", 0.1504, 0.3032, 0.9668], ["N", "4c", 0.1901, 0.6456, 0.2482], ["N", "4c", 0.2244, 0.2297, 0.3668]], "relaxed_in": "r²SCAN", "starting_structure": "a calculated one from the Alexandria database"}, "ground_state": {"method": "r²SCAN", "program": "our DFT code", "energy_above_hull_meV_per_atom": 232, "magnetic_order": "none"}, "run_times": {"this_property": ["Our DFT code, r²SCAN single point with density of states (14 atoms, 6×6×6 k-mesh, 12×12×12 k-mesh for the density of states): 38 s on 16 vCPUs (AMD EPYC)."]}}